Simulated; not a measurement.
{"reaction": "[TiO(H₂O)₅]²⁺ + Cl⁻ + H⁺ ⇌ [TiCl(OH)(H₂O)₄]²⁺ + H₂O", "what": "Exchange of hydroxide, oxide or water for Cl⁻, and a proton, to give Ti(IV) with 1 × chloride, at a net charge of +2", "ligand": {"name": "chloride", "as_a_neutral_molecule": "HCl", "SMILES_without_its_movable_protons,_and_with_its_donors_numbered": "[Cl-:1]"}, "about": "An equilibrium in water at 25 °C and infinite dilution, of the sort that decides what wet etches, cleans and polishes dissolve and keep in solution. A complex here has one central atom, and is given in its lowest form found, with whatever number of bound waters that has. Ions and ligands are crossed to fill series, so many of these species would really precipitate, polymerise or react further, or form too slowly to be seen, and none of that is considered.", "series": ["Exchange of hydroxide, oxide or water for Cl⁻, and a proton, to give M(IV) with 1 × chloride, at a net charge of +2", "Exchange of hydroxide, oxide or water for L, with a charge of −1, and a proton, to give Ti(IV) with 1 × L, at a net charge of +2", "Exchange of hydroxide, oxide or water for Cl⁻, and a proton, to give Ti(IV) with n × chloride, at a net charge of +2", "Exchange of hydroxide, oxide or water for Cl⁻, and a proton, to give Ti(IV) with 1 × chloride, at a net charge of q"], "method": {"solvent": "There are two models of the water, both inside a continuum. The fuller one gives each solute 12 explicit outer waters, beyond any that are bound to its centre. The other has no outer waters. The continuum has no hydrogen bonds, and hydrates small or highly charged ions too weakly, so without outer waters a reaction that neutralises charge is often too favourable by many powers of ten.", "structures": "The learned potential OrbMol-v2, with a cheap continuum and corrections from DFT, searched the number of bound waters, the donors, the protons' places, the shape and the conformation. The lowest forms were then relaxed in B3LYP-D4 by PySCF, in C-PCM water with SMD's radii, with def2-SVP on H to F, def2-TZVP on heavier atoms (less the main groups' f functions), and diffuse functions on N, chalcogens and halogens. They were ranked by their free energy in ωB97M-V, the main method, less 8 kJ/mol for each bound water, which is our estimate of its gain from outer waters. The lowest was given outer waters, as were any close second and any likely form with one or two more bound waters, which may last only among outer ones. The lowest of those was then taken, by that method and the potential's vibrations, or by DFT's own where those were in doubt. It's used in every method. The model with no outer waters uses the form from which that cluster was begun, which needn't be its own lowest. Except under its clusters, a species is described below as it is with no outer waters.", "outer_waters": "The learned potential searched about 250 arrangements of the outer waters on that form, and B3LYP-D4 relaxed the whole of the likeliest cluster in which the solute keeps its protons and ligands. Its vibrations are from one-sided differences of DFT's forces, less the potential's estimate of their anharmonic error. A solute X has the chemical potential of X(H₂O)₁₂, less that of (H₂O)₁₂ at a twelfth of the liquid's concentration. One minimum so stands for the liquid's many arrangements. Bound waters may come off as it relaxes, which leaves more than 12 outer ones, and those further ones are subtracted at water's own chemical potential. The solute's conformation isn't searched again among the waters, so it may keep an inner hydrogen bond that they would really open. A free ligand, or an ion with only water's ligands, usually has the mean of two or three independent searches. Any CCSD(T) value with outer waters is ωB97M-V's, plus what CCSD(T) changes in the reaction without them, in which each proton is for this counted as H₃O⁺ less H₂O. There is none if a species has another form among the waters.", "free_energies": "All methods share the terms for nuclear motion: a rigid rotor with B3LYP-D4's unscaled harmonic vibrations, from differences of its forces, with Grimme's free-rotor entropy for modes under about 100 cm⁻¹. Small imaginary wavenumbers, which waters' nearly free turns often give, count as real. The terms include the spin's multiplicity and the symmetry number, which for a complex and its clusters is that of its donors on the nearest ideal polyhedron, halved if it's chiral and its ligand isn't. A linear complex has the whole molecule's, if that is larger. Other forms, conformers and orbital degeneracy aren't counted. Solutes are at 1 mol/L, and water is the pure liquid.", "stand_ins": "So it searched again, with a closed-shell element standing in for the centre, for the outer waters of [TiO(H₂O)₅]²⁺, and for the outer waters of [TiCl(OH)(H₂O)₄]²⁺. DFT relaxed both results with the real element, and the second was taken if it was clearly lower or a new form.", "energies": "Final energies are single points by PySCF, in the def2-TZVPD basis with density fitting, in SMD's continuum of water at 25 °C, with SMD18's radii for Br and I and at least 2 Å for each metal. Elements past Kr have def2's scalar-relativistic core potentials, and there is no other relativity, no spin–orbit coupling and no counterpoise correction. The second continuum is C-PCM, with 1.2 times the van der Waals radii (1.32 Å for H, and at least 2.4 Å for metals) and no surface tensions. The values in a vacuum are on the same structures. There most ions with two or more negative charges don't bind their last electrons, which only the basis holds in. CCSD(T) is a composite estimate of its basis limit in a vacuum, with ωB97M-V's solvation energy added: Hartree–Fock in quadruple zeta, MP2's correlation extrapolated from triple and quadruple zeta (both by PySCF), and Psi4's DLPNO-CCSD(T) less its local MP2 in triple zeta, with its normal cut-offs, but for a tight one on pairs and looser ones on triples. The bases are jun-cc-pV(n+d)Z for H, B to F and Al to Cl, cc-pwCVnZ for the d block, and aug-cc-pwCVnZ less its highest diffuse shell for the heavier p block, with core potentials from Cu on. The d block's outer cores and the heavier p block's d shells are correlated, and other cores are frozen. On 14 small reactions of ours, the local approximation was 0.014 eV (0.6% of their mean size) from canonical CCSD(T) on average, and at most 0.04 eV (3%), and bound every complex a little too weakly. The local approximation can err more for a metal's oxo ions than for other species. On seven such reactions it was within 0.04 eV of canonical CCSD(T) for four, and off by 1.0, 2.2 and 2.3 powers of ten for the rest, the last being for HMnO₄'s pKa with no outer waters, which it puts at −2.0 against the canonical −4.3 (about 50% off).", "water": "With outer waters, a water molecule's chemical potential is the step from (H₂O)₁₂ to (H₂O)₁₃, by the means of about 16 searches of each. Without them, it's that of one molecule in the continuum, at 55.34 mol/L.", "protons": "With outer waters, the proton's chemical potential is calculated, as the step from (H₂O)₁₂ to H⁺(H₂O)₁₂. Without them it isn't calculated: its hydration free energy is −1112.5 kJ/mol, which Tissandier and colleagues derived from measurements (as given by Kelly, Cramer and Truhlar, J. Phys. Chem. B 111, 408).", "properties": "Charges, spins and Wiberg's bond orders are of ωB97M-V's orbitals in SMD, in intrinsic atomic orbitals that are built on the free atoms' Hartree–Fock orbitals. The frontier levels are that calculation's too, where the lowest empty one is often a diffuse state, and the dipole is about the centre of mass.", "tests": "Of 464 species that were searched again with twice the starts, 13 came out over 14 kJ/mol lower with outer waters, which is 2.5 powers of ten in a constant, and 13 as much higher. The largest fall was 25 kJ/mol. Of 925 searches of outer waters on ions that had several, 1 ended over 25 kJ/mol above their middle one, or the lower of two. Such a stray is left out, but wouldn't be noticed in a complex with a ligand, which nearly always has only one. In 189 reactions with no outer waters, ωB97M-V/def2-QZVPPD was 2.9 kJ/mol from the main method on average (4.2% of their free energies' mean size). In 189 reactions with no outer waters, ωB97M-V by Psi4 was 0.9 kJ/mol from the main method on average (1.3% of their free energies' mean size).", "runs": "The runs below include those on rival forms, whose warnings needn't apply to the forms that are used."}, "results": [{"model": "with 12 outer waters", "equation": "[TiO(H₂O)₅]²⁺ + Cl⁻ + H⁺ ⇌ [TiCl(OH)(H₂O)₄]²⁺ + H₂O", "known_error": "We found too few measured constants of this sort to check it. As a rough guide, this is the check of our binding constants. Against 553 binding constants that were measured, or follow from measured constants, ωB97M-V's values with 12 outer waters were 2.5 powers of ten off on average (50% of their mean size), with a mean error of +1.8.", "scatter": "Independent searches of one solute's outer waters scatter by about 6 kJ/mol, which here is a standard deviation of about 1.4 in the value.", "log₁₀ K of exchange": {"ωB97M-V": -2.3, "PBE0-D3(BJ)": -2.9, "r²SCAN-D4": -1.2}}, {"model": "with no outer waters", "equation": "[TiO(H₂O)₅]²⁺ + Cl⁻ + H⁺ ⇌ [TiCl(OH)(H₂O)₄]²⁺ + H₂O", "known_error": "We found too few measured constants of this sort to check it. As a rough guide, this is the check of our binding constants. Against 553 binding constants that were measured, or follow from measured constants, ωB97M-V's values with no outer waters were 9.3 powers of ten off on average (185% of their mean size), with a mean error of +9.3.", "log₁₀ K of exchange": {"ωB97M-V": -3.7, "PBE0-D3(BJ)": 0.8, "r²SCAN-D4": 1.0, "LC-ωPBE-D3(BJ)": -1.3}, "in_another_continuum": {"ωB97M-V in C-PCM": -7.5}}], "free_energy's_parts_kJ_per_mol": {"ωB97M-V energy in a vacuum": -1366.5, "ωB97M-V SMD solvation": 235.0, "the protons' cited hydration": 1112.5, "B3LYP-D4 nuclear motion, with spin and symmetry": 39.9, "total with no outer waters": 21.0, "ωB97M-V change to the model with outer waters": -7.9, "total with 12 outer waters": 13.1}, "species": [{"species": "[TiO(H₂O)₅]²⁺", "spin": "singlet", "coordination_number": 6, "shape": "octahedral", "opposite_each_other": ["H₂O and H₂O", "H₂O and H₂O", "H₂O and O"], "bonds_to_the_centre": [{"donor": "O", "B3LYP-D4_lengths_Å": [1.616], "ωB97M-V_bond_orders": [2.12]}, {"donor": "H₂O", "B3LYP-D4_lengths_Å": [2.069, 2.074, 2.078, 2.078, 2.309], "ωB97M-V_bond_orders": [0.4, 0.4, 0.39, 0.39, 0.18]}], "ωB97M-V_charges_e": {"Ti": 1.46, "H₂O, on average": 0.22, "O": -0.54}, "most_positive_proton": {"on": "O", "ωB97M-V_charge_e": 0.457, "B3LYP-D4_bond_length_Å": 0.972}, "ωB97M-V_levels_eV": {"highest filled": -12.238, "lowest empty": -0.121}, "ωB97M-V_dipole_D": 10.23, "ωB97M-V_SMD_solvation_energy_kJ_per_mol": -983.9, "CCSD_T1_diagnostic": 0.0226, "B3LYP-D4_zero_point_energy_kJ_per_mol": 331.2, "symmetry_number": 4, "searched": {"relaxations by the learned potential": 264, "constitutions ranked by DFT": 16, "forms that DFT began to relax": 6}, "other_forms": [{"form": "[Ti(OH)₂(H₂O)₄]²⁺", "spin": "singlet", "shape": "octahedral", "donors": {"H₂O": 4, "OH": 2}, "free_energy_above_it_with_no_outer_waters_kJ_per_mol": {"ωB97M-V": 10.5, "PBE0-D3(BJ)": 5.5, "r²SCAN-D4": -2.2, "LC-ωPBE-D3(BJ)": 15.5}}, {"form": "[TiO(H₂O)₆]²⁺", "spin": "singlet", "shape": "pentagonal bipyramidal", "donors": {"O": 1, "H₂O": 6}, "free_energy_above_it_with_no_outer_waters_kJ_per_mol": {"ωB97M-V": 32.3, "PBE0-D3(BJ)": 35.7, "r²SCAN-D4": 27.1, "LC-ωPBE-D3(BJ)": 39.4}}], "forms_compared_with_outer_waters": {"about": "Each is from its own search, and as DFT left it. Their free energies are by ωB97M-V and the learned potential's vibrations, and are unsure by about 10 kJ/mol. ", "forms": [{"form": "[TiO(H₂O)₅]²⁺", "spin": "singlet", "shape": "octahedral", "donors": {"H₂O": 5, "O": 1}, "free_energy_kJ_per_mol": 0}, {"form": "[Ti(OH)₂(H₂O)₄]²⁺", "spin": "singlet", "shape": "octahedral", "donors": {"H₂O": 4, "OH": 2}, "free_energy_kJ_per_mol": 2}, {"form": "[TiO(H₂O)₆]²⁺", "spin": "singlet", "shape": "pentagonal bipyramidal", "donors": {"H₂O": 6, "O": 1}, "free_energy_kJ_per_mol": 41}]}, "its_clusters_with_outer_waters": [{"hydrogen_bonds_given_to_the_outer_waters": 9, "hydrogen_bonds_taken_from_them": 2, "ωB97M-V_charge_on_them_e": 0.73, "B3LYP-D4_bonds_to_the_centre_Å": {"O": [1.625], "H₂O": [2.032, 2.038, 2.077, 2.08, 2.508]}, "ωB97M-V_chemical_potential_less_that_with_no_outer_waters_kJ_per_mol": -43.9}, {"hydrogen_bonds_given_to_the_outer_waters": 10, "hydrogen_bonds_taken_from_them": 2, "ωB97M-V_charge_on_them_e": 0.79, "B3LYP-D4_bonds_to_the_centre_Å": {"O": [1.629], "H₂O": [2.034, 2.04, 2.065, 2.065, 2.54]}, "ωB97M-V_chemical_potential_less_that_with_no_outer_waters_kJ_per_mol": -38.7}]}, {"species": "Cl⁻", "spin": "singlet", "ωB97M-V_most_negative_donor's_charge_e": -1.0, "ωB97M-V_levels_eV": {"highest filled": -8.9, "lowest empty": 2.17}, "ωB97M-V_dipole_D": 0.0, "ωB97M-V_SMD_solvation_energy_kJ_per_mol": -269.7, "CCSD_T1_diagnostic": 0.0066, "B3LYP-D4_zero_point_energy_kJ_per_mol": 0.0, "symmetry_number": 1, "its_clusters_with_outer_waters": [{"hydrogen_bonds_given_to_the_outer_waters": 0, "hydrogen_bonds_taken_from_them": 4, "ωB97M-V_charge_on_them_e": -0.25, "ωB97M-V_chemical_potential_less_that_with_no_outer_waters_kJ_per_mol": -32.2}, {"hydrogen_bonds_given_to_the_outer_waters": 0, "hydrogen_bonds_taken_from_them": 4, "ωB97M-V_charge_on_them_e": -0.27, "ωB97M-V_chemical_potential_less_that_with_no_outer_waters_kJ_per_mol": -30.5}, {"hydrogen_bonds_given_to_the_outer_waters": 0, "hydrogen_bonds_taken_from_them": 4, "ωB97M-V_charge_on_them_e": -0.26, "ωB97M-V_chemical_potential_less_that_with_no_outer_waters_kJ_per_mol": -31.9}]}, {"species": "[TiCl(OH)(H₂O)₄]²⁺", "spin": "singlet", "coordination_number": 6, "shape": "octahedral", "opposite_each_other": ["Cl and H₂O", "H₂O and H₂O", "H₂O and OH"], "bonds_to_the_centre": [{"donor": "Cl", "B3LYP-D4_lengths_Å": [2.256], "ωB97M-V_bond_orders": [0.96]}, {"donor": "OH", "B3LYP-D4_lengths_Å": [1.723], "ωB97M-V_bond_orders": [1.4]}, {"donor": "H₂O", "B3LYP-D4_lengths_Å": [2.031, 2.032, 2.11, 2.127], "ωB97M-V_bond_orders": [0.47, 0.47, 0.34, 0.34]}], "ωB97M-V_charges_e": {"Ti": 1.43, "Cl": -0.36, "H₂O, on average": 0.25, "OH": -0.09}, "most_positive_proton": {"on": "O", "ωB97M-V_charge_e": 0.465, "B3LYP-D4_bond_length_Å": 0.974}, "ωB97M-V_levels_eV": {"highest filled": -11.451, "lowest empty": -1.415}, "ωB97M-V_dipole_D": 15.44, "ωB97M-V_SMD_solvation_energy_kJ_per_mol": -987.7, "CCSD_T1_diagnostic": 0.0247, "B3LYP-D4_zero_point_energy_kJ_per_mol": 297.1, "symmetry_number": 1, "searched": {"relaxations by the learned potential": 264, "constitutions ranked by DFT": 7, "forms that DFT began to relax": 6}, "B3LYP-D4_harmonic_wavenumbers_cm⁻¹": "64i 61 115 136 156 158 177 193 196 206 216 231 243 253 265 274 294 336 372 375 392 423 462 469 623 660 673 713 826 1563 1572 1584 1587 3702 3707 3719 3730 3763 3785 3789 3794 3813", "B3LYP-D4_atoms_Å": "Ti 0.000 0.000 0.000; Cl 0.582 -0.239 2.166; O 0.682 -1.982 -0.242; O 1.847 0.552 -0.639; O -0.365 -0.274 -2.078; O -0.607 1.613 -0.013; O -1.852 -0.815 0.191; H 0.959 -2.591 0.462; H 0.606 -2.490 -1.068; H 2.502 -0.092 -0.964; H 2.010 1.409 -1.073; H 0.396 -0.381 -2.676; H -1.035 -0.923 -2.355; H -1.014 2.433 -0.339; H -2.024 -1.764 0.049; H -2.661 -0.317 -0.021", "its_clusters_with_outer_waters": [{"hydrogen_bonds_given_to_the_outer_waters": 9, "hydrogen_bonds_taken_from_them": 1, "ωB97M-V_charge_on_them_e": 0.86, "B3LYP-D4_bonds_to_the_centre_Å": {"Cl": [2.3], "OH": [1.773], "H₂O": [2.011, 2.036, 2.049, 2.076]}, "ωB97M-V_chemical_potential_less_that_with_no_outer_waters_kJ_per_mol": -82.8}], "the_first_cluster's_B3LYP-D4_atoms_Å": "Ti 0.000 0.000 0.000; Cl -0.409 0.519 2.203; O 0.884 -1.758 0.661; O 1.880 0.713 -0.048; O 0.459 -0.694 -1.873; O -0.709 1.449 -0.736; O -1.643 -1.184 -0.209; H 1.388 -1.860 1.520; H 1.180 -2.481 0.043; H 2.647 0.071 -0.014; H 2.082 1.388 -0.782; H 1.340 -1.058 -2.166; H -0.272 -0.990 -2.490; H -0.562 1.793 -1.674; H -1.470 -2.098 -0.571; H -2.409 -0.824 -0.757; O 2.379 -2.146 2.806; H 1.962 -2.694 3.489; H 2.971 -2.753 2.306; O -3.533 -0.275 -1.791; H -4.407 -0.684 -1.698; H -3.632 0.670 -1.504; O -1.543 -1.354 -3.467; H -1.323 -0.746 -4.208; H -2.306 -0.938 -3.008; O 3.966 -0.942 -0.171; H 4.841 -0.555 -0.014; H 3.973 -1.834 0.256; O 2.810 -1.713 -2.516; H 3.242 -1.524 -3.362; H 3.404 -1.376 -1.803; O -0.710 0.621 -5.227; H 0.076 0.404 -5.754; H -1.351 0.973 -5.866; O 3.723 -3.496 0.831; H 4.449 -4.138 0.789; H 3.021 -3.838 0.241; O 1.566 -3.725 -1.030; H 2.004 -3.203 -1.735; H 0.628 -3.814 -1.312; O -1.164 -3.465 -1.571; H -1.306 -3.012 -2.427; H -1.805 -4.192 -1.548; O 2.324 2.414 -1.959; H 3.023 2.103 -2.555; H 1.498 2.410 -2.497; O -0.174 2.341 -3.141; H -0.365 1.740 -3.904; H -0.560 3.200 -3.372; O -3.422 2.209 -0.738; H -3.502 2.979 -1.321; H -2.458 2.089 -0.607"}], "run_times": ["a search by a learned potential (OrbMol-v2, with a cheap continuum), with single points by B3LYP-D4 in C-PCM water in PySCF, 3 runs (3 to 20 atoms): 18 to 237 s each on 8 vCPUs (AMD EPYC, Intel Xeon).", "relaxation of the likeliest forms by B3LYP-D4 in C-PCM water, in PySCF, 3 runs (17 to 20 atoms): 244 to 390 s each on 8 vCPUs (AMD EPYC).", "a search by a learned potential (OrbMol-v2, with a cheap continuum), with single points and forces by B3LYP-D4 in C-PCM water in PySCF, 2 runs (19 to 20 atoms): 174 to 206 s each on 8 vCPUs (AMD EPYC, Intel Xeon).", "relaxation of the likeliest forms by B3LYP-D4 in C-PCM water, in PySCF (3 atoms): 17 s on 4 vCPUs (AMD EPYC).", "vibrations by B3LYP-D4 in C-PCM water, in PySCF (3 atoms): 5 s on 4 vCPUs (AMD EPYC).", "def2-TZVPD single points in PySCF, in four functionals in SMD water, and in ωB97M-V also in C-PCM and a vacuum, 9 runs (1 to 20 atoms): 9 to 858 s each on 4 vCPUs (AMD EPYC).", "vibrations by B3LYP-D4 in C-PCM water, in PySCF, 5 runs (16 to 20 atoms): 192 to 401 s each on 16 vCPUs (AMD EPYC, Intel Xeon).", "a search for forms with more bound waters by a learned potential (OrbMol-v2, with a cheap continuum), with single points by B3LYP-D4 in C-PCM water in PySCF, 2 runs (19 to 20 atoms): 55 to 61 s each on 8 vCPUs (AMD EPYC).", "a search of outer waters by a learned potential (OrbMol-v2, with a cheap continuum), 10 runs (37 to 56 atoms): 419 to 1,646 s each on 32 vCPUs (AMD EPYC, Intel Xeon).", "relaxation with outer waters by B3LYP-D4 in C-PCM water, in PySCF, 17 runs (37 to 56 atoms): 310 to 1,693 s each on 16 vCPUs (AMD EPYC, Intel Xeon).", "a search of outer waters by a learned potential (OrbMol-v2, with a cheap continuum), with a closed-shell stand-in for the centre, 7 runs (52 to 56 atoms): 1,383 to 2,131 s each on 32 vCPUs (AMD EPYC).", "def2-TZVPD single points in PySCF, in three functionals in SMD water, 7 runs (52 to 56 atoms): 1,061 to 1,744 s each on 16 vCPUs (AMD EPYC, Intel Xeon).", "vibrations with outer waters by B3LYP-D4 in C-PCM water, in PySCF, 9 runs (37 to 53 atoms): 642 to 2,009 s each on 32 vCPUs (AMD EPYC).", "single point by B3LYP-D4 in C-PCM water, in PySCF (1 atoms): 11 s on 4 vCPUs (AMD EPYC).", "def2-TZVPD single points in PySCF, in three functionals in SMD water, 3 runs (37 atoms): 535 to 639 s each on 8 vCPUs (AMD EPYC, Intel Xeon)."]}